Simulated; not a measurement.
{"formula": "Zr3NiPd2Zn3", "space_group": "P-62m", "property": "optical response and colour of a metal", "method": {"name": "r²SCAN", "program": "dft", "known_error": "In our tests on 21 metals, its reflectance near 633 nm missed the measured one by 4 percentage points in the median, but by 19 to 28 in copper, TiN and AuAl₂, and in an earlier test by 38 in VN."}, "notes": ["The spectrum is that of independent particles, without local fields or spin–orbit coupling. The free electrons' damping isn't calculated, but taken as 0.1 eV. The transitions between bands are smeared by 0.1 eV, and their lifetimes, which would smooth peaks and dips, are left out.", "A reflectance is a flat surface's at normal incidence, and the colour is that of its mirror reflection in daylight. They and ε are means over polarisations. The film is free-standing and has that mean ε, and the sunlight is AM1.5G. The sphere is far smaller than the wavelength, and a value for a range is a mean over photon energy.", "The lowest plasmon is taken as the first energy at which ε₁ rises through zero with an ε₂ under 2, or under 5 if that zero is sharp. The strongest peak of energy loss can lie far higher. Over 8 eV ε₁ often grazes zero, so the plasmon can be many eV wide, and another zero could have counted. Its energy hasn't been tested against measurement."], "structure": {"cell": {"a": 7.015, "c": 3.522}, "sites": [["Zr", "3f", 0.3945, 0, 0], ["Ni", "1a", 0, 0, 0], ["Pd", "2d", "1/3", "2/3", 0.5], ["Zn", "3g", 0.7504, 0, 0.5]], "relaxed_in": "r²SCAN", "starting_structure": "a calculated one from the Open Quantum Materials Database"}, "values": {"unscreened_plasma_energy_of_free_electrons_eV": 3.48, "least_unscreened_plasma_energy_over_polarisations_eV": 2.88, "polarisation_of_plasmon_and_onset": "along c", "lowest_plasmon_eV": 14.19, "interband_onset_eV": null, "reflectance_percent": {"450 nm": 54, "550 nm": 58, "633 nm": 59, "650 nm": 59}, "permittivity_at_633_nm": {"ε1": -2.2, "ε2": 26}, "interband_ε2": {"0.5 eV": 106, "0.75 eV": 48, "1 eV": 30, "1.25 eV": 21, "1.5 eV": 25, "2 eV": 25, "3 eV": 14, "5 eV": 7.5}, "plasmonic_quality_−ε1/ε2_at_633_nm": 0.09, "colour_CIELAB": {"L*": 81, "a*": 0, "b*": 3, "C*": 3}, "sunlight_absorbed_by_an_opaque_piece_percent": 40, "daylight_through_a_10_nm_film_percent": 20, "width_of_hyperbolic_range_eV": 0.0, "absorption_of_a_small_sphere_in_water_um2_per_um3": {"400 to 700 nm": 15, "700 to 1350 nm": 5.1}, "mean_interband_ε2_from_800_to_2500_nm": 40}, "ground_state": {"method": "r²SCAN", "program": "dft", "energy_above_hull_meV_per_atom": 26, "magnetic_order": "none"}, "notes_on_the_results": {"notes": ["The free electrons' plasma energy is 3.48 eV (2.9 across c and 4.4 along c). The plasmon is given for light polarised along c, where the crystal conducts best. That polarisation's ε₁ first rises through zero at 1.45 eV, but with an ε₂ of 25 that is too damped to count as a plasmon. The lowest zero that is sharp, or has little loss, is the plasmon at 14.19 eV.", "Up to 8 eV, the mean ε₂ of the transitions between bands has a local peak of 30 at 1.7 eV. For light polarised along c, the ε₂ of the transitions between bands is already over 1 at 0.3 eV, the lowest energy that is looked at, so no onset is given. A clear window, in which it stays under 1 just above the plasmon, is looked for only where the plasmon lies under 5 eV.", "The absorption of a small sphere of it in water has no strong, clear peak between 0.5 and 5 eV, but rises to 63 μm² per μm³ by 5 eV. The sphere's plasmon needs ε₁ near −3.5 and a small ε₂.", "From 1.28 eV to 1.45 eV, ε₁ is negative for one polarisation and positive for another, and that is the widest of several such stretches. But to count as hyperbolic it has to be larger in size than ε₂ in both, and no such range is 0.05 eV wide. Within that stretch it comes nearest at 1.36 eV, where ε is 5.9 + 20i across c and −1.6 + 26i along c."]}, "run_times": {"this_property": ["r²SCAN single point with independent-particle optics (9 atoms, 432 k-points, 142 bands, k·p interpolation between the k-points): 93 s on 4 vCPUs (AMD EPYC)."]}}